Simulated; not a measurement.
{"step": "CH3C(CH2)N* + O* → CH3C(CH)N* + OH*", "face": "Mo(110)", "about": "Part of a network of reactions for the thermal atomic layer deposition of Mo on itself. The slab was cut from the crystal at rev-vdW-DF2's lattice (a = 3.149 Å), and is 6.7 Å thick, with its lowest 50% of atoms held. In rev-vdW-DF2's tests of this slab with Cl, CO and an adatom, a finer k-mesh than the energies' moved an energy of adsorption by up to 0.03 eV (1.5%), a wider cell (where the site was the same) by 0.02 eV (0.8%), and more held layers by 0.02 eV (0.9%), where the percentages are of those energies' mean size. ", "method": "Plane-wave PAW DFT in our DFT code. rev-vdW-DF2 made the structures and vibrations, from starts that learned potentials proposed, and r²SCAN+rVV10, optB88-vdW and RPBE are single points on those structures. optB88-vdW is close kin to rev-vdW-DF2, so their agreement shows little, and RPBE has no dispersion, so it binds large fragments too weakly. A star marks what is adsorbed. Each fragment is alone in its cell on a clean face, where a film that grows is crowded and rough. Energies are electronic, with no zero-point energy unless they say so. The slab is Mo64, with its lowest 32 atoms held, in a cell of 1.12 nm² by 25 Å, with a dipole correction. Its k-mesh is 2×2 shifted for structures and 3×3 for energies, which are extrapolated from a Gaussian smearing of 0.2 eV. Each energy had a search for lower electronic states. rev-vdW-DF2's also tested for a magnet, and the other methods have spin only where it found one. Wavenumbers are with the slab held still, so by the reduced mass the stretch of a bond to one of its atoms is too low, by up to about half where that atom is much the lighter. Reactants and products are each at their lowest found, and apart, from runs that aren't among those timed here. Atoms count as bonded within 1.22 times the sum of their covalent radii plus 0.1 Å, and hollows of different stacking aren't told apart.", "search": "The learned potential PET-MAD began 18 scans and 40 guesses with the bonds half made, and refined the lowest, which it also tried at 24 other places. Another learned potential climbed from 32 copies of the lowest tops. DFT tried 3 of the lowest paths, and a lower one may exist. Moves between sites and conformers are taken to be faster than the step. One calculator jumped between all these structures, which is the likely cause of any warning on its trajectory's energy.", "known_errors": ["Against 15 barriers of small molecules on Ru, Rh, Ir and NiAl, derived from measurements (three are those of functionals that match molecular beams, one of them RPBE), the mean absolute error was 0.41 eV (46% of the mean size) in rev-vdW-DF2, 0.50 (55%) in r²SCAN+rVV10, 0.35 (39%) in optB88-vdW and 0.16 (18%) in RPBE. On average rev-vdW-DF2 put the 7 from the gas 0.56 eV (77%) too low, the 5 splittings on the surface 0.29 eV (31%) too low and the 3 recombinations 0.28 eV (22%) too high. In rev-vdW-DF2, 29 differences between them of over 0.2 eV (0.87 on average) were 58% off, and 86% had the right sign. So rev-vdW-DF2 missed our pass mark (0.2 eV and 25%, with differences under 50% off and 85% right in sign). RPBE met it. Trends between faces are barely tested. No measured case had a halogen, a precursor or a large ligand, or was on Mo or a silicide.", "A random 162 steps were searched again on PET-MAD alone, about three times as hard and from another seed. In rev-vdW-DF2 its top was over 0.1 eV lower (about 14% of a typical barrier) in 24, and that much higher in 11. Only 10 of the lower ones were converged saddles that lead to the products, and those were at most 0.5 eV lower.", "As a test of the program alone, VASP made r²SCAN+rVV10 single points on the same structures for 1099 steps of smaller fragments without spin. Its barriers differed from our DFT code's by a mean 0.004 eV (0.6% of their mean size), and by at most 0.03."], "outcome": "The top is a saddle that was converged on DFT's forces, with a negative curvature along its mode. DFT relaxations from its two sides gave the structures before and after it. Those could stop at 0.05 eV/Å, so either may be a shelf and no true minimum.", "top_above_the_reactants_eV": {"rev-vdW-DF2": 1.26, "r²SCAN+rVV10": 1.3, "optB88-vdW": 1.31, "RPBE": 1.32, "range": "0.06 eV, 5% of their mean size (0.05 eV without RPBE)"}, "reaction_energy_eV": {"rev-vdW-DF2": 0.71, "r²SCAN+rVV10": 0.7, "optB88-vdW": 0.71, "RPBE": 0.72, "range": "0.02 eV, 3% of their mean size (0.01 eV without RPBE)", "signs": "agree"}, "rates": {"about": "By transition-state theory, at kT/h over the highest in free energy of the top and the two sides, with no tunnelling, diffusion or count of equivalent paths. Where two fragments meet, a constant is per site, and is to be multiplied by both coverages. The adsorbate's atoms vibrate harmonically on a rigid slab, with imaginary modes and those under 50 cm⁻¹ raised to that, which understates the entropy of what is loosely bound.", "°C": [200, 300, 400], "forward": {"rev-vdW-DF2_zero_point_change_to_the_top_eV": -0.11, "rev-vdW-DF2_prefactor_over_the_top_at_300_°C_per_s": "7.7e+12", "log10_rate_constant_per_s": {"rev-vdW-DF2": [0.6, 2.8, 4.3], "r²SCAN+rVV10": [0.2, 2.4, 4.0], "optB88-vdW": [0.0, 2.3, 3.9], "RPBE": [-0.1, 2.2, 3.8], "range": [0.7, 0.6, 0.5], "range_without_RPBE": [0.6, 0.5, 0.4]}}, "backward": {"rev-vdW-DF2_zero_point_change_to_the_top_eV": -0.11, "rev-vdW-DF2_prefactor_over_the_top_at_300_°C_per_s": "3.2e+12", "log10_rate_constant_per_s": {"rev-vdW-DF2": [7.8, 8.7, 9.2], "r²SCAN+rVV10": [7.3, 8.2, 8.9], "optB88-vdW": [7.2, 8.1, 8.8], "RPBE": [7.2, 8.2, 8.8], "range": [0.6, 0.6, 0.4], "range_without_RPBE": [0.6, 0.6, 0.4]}}}, "in_rev-vdW-DF2": {"apart": {"CH3C(CH2)N*": "C to 2 Mo; H to 1 Mo; C to 1 Mo; N to 3 Mo", "O*": "O to 3 Mo", "CH3C(CH)N*": "C to 2 Mo; C to 1 Mo; N to 3 Mo", "OH*": "O to 3 Mo"}, "along_the_path": {"before": {"eV_against_the_top_on_the_structures_mesh": -0.96, "parting_C1–H2_Å": 1.12, "forming_H2–O10_Å": 2.23, "bonded": "C to 2 Mo; C to 1 Mo; N to 3 Mo; O to 3 Mo"}, "top": {"eV_against_the_top_on_the_structures_mesh": 0.0, "parting_C1–H2_Å": 1.51, "forming_H2–O10_Å": 1.19, "bonded": "C to 2 Mo; H to 1 Mo; C to 1 Mo; N to 3 Mo; O to 3 Mo"}, "after": {"eV_against_the_top_on_the_structures_mesh": -0.43, "parting_C1–H2_Å": 2.88, "forming_H2–O10_Å": 0.98, "bonded": "C to 2 Mo; C to 1 Mo; N to 3 Mo; O to 3 Mo"}}, "at_the_top": {"bonds_to_the_slab_Å": {"C1–Mo(s)": [2.25, 2.35], "H2–Mo(s)": [2.06], "C4–Mo(s)": [2.28], "N9–Mo(s)": [2.05, 2.09, 2.17], "O10–Mo(s)": [2.08, 2.09, 2.32]}, "own_bonds_Å": {"C1–C4": 1.44, "C4–C5": 1.5, "C4–N9": 1.38, "H2–O10": 1.19}, "bader_charge_e": -2.05, "bader_charges_e": {"C1": -0.55, "C4": 0.31, "C5": 0.03, "N9": -1.26, "O10": -1.11}, "work_function_eV": {"clean": 4.84, "with_it": 4.34}, "d_band_centre_of_the_bonded_atoms_when_clean_eV": -0.21, "largest_move_of_a_slab_atom_Å": 0.2, "wavenumbers_cm-1": "1270i 114 154 173 224 287 316 353 396 437 497 529 549 651 828 868 973 995 1063 1102 1236 1296 1348 1397 1421 1424 2924 2993 3014 3033", "structure_Å": "C1 0.00 0.00 1.93; H2 -0.60 -1.38 1.93; H3 0.82 0.21 2.63; C4 -1.23 0.69 2.23; C5 -1.46 1.56 3.43; H6 -1.84 0.94 4.26; H7 -0.53 2.04 3.75; H8 -2.21 2.33 3.20; N9 -2.25 0.45 1.34; O10 -1.29 -2.21 1.41; Mo(s) 0.38 -1.27 0.12; Mo(s) -0.69 1.31 0.11; Mo(s) -2.56 -1.20 0.10; Mo(s) -3.53 1.40 0.05; Mo(s) -1.55 -3.79 0.08"}}, "run_times": ["a search for a fragment's poses with the learned potential PET-MAD (73 atoms): 114 s on 16 vCPUs (AMD EPYC).", "a search for a step's saddles with the learned potential PET-MAD (74 atoms): 1,178 s on 16 vCPUs (AMD EPYC).", "rev-vdW-DF2 search for a saddle and its ends in our DFT code, with the learned potential PET-MAD choosing the steps (74 atoms): 1,002 s on 16 vCPUs (AMD EPYC).", "rev-vdW-DF2 relaxation of a slab in our DFT code (64 atoms): 29 s on 16 vCPUs (AMD EPYC).", "rev-vdW-DF2 single point on a slab in our DFT code, with a search for lower electronic states, 3 runs (64 to 74 atoms): 20 to 450 s each on 16 vCPUs (AMD EPYC).", "r²SCAN+rVV10 single point on a slab in our DFT code, with a search for lower electronic states, 2 runs (64 to 74 atoms): 166 to 168 s each on 16 vCPUs (AMD EPYC).", "optB88-vdW single point on a slab in our DFT code, with a search for lower electronic states, 2 runs (64 to 74 atoms): 41 to 89 s each on 16 vCPUs (AMD EPYC).", "RPBE single point on a slab in our DFT code, with a search for lower electronic states, 2 runs (64 to 74 atoms): 45 to 65 s each on 16 vCPUs (AMD EPYC).", "searches for saddles and their ends with a learned potential, and not DFT (74 atoms): 11 s on one shared H100.", "rev-vdW-DF2 force constants of an adsorbate by finite differences in our DFT code, 2 runs (74 atoms): 540 to 555 s each on 16 vCPUs (AMD EPYC)."]}